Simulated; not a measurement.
{"formula": "La10Au3As8O10", "space_group": "I4/m", "property": "Mössbauer parameters", "of": {"nucleus": "197Au"}, "method": {"name": "r²SCAN", "program": "dft", "known_error": "Those of linear gold(I) were 11 to 38% too small, and those of square-planar gold(III) up to 1.9 mm/s off, most of all where the measured one is near zero."}, "notes": ["Spin–orbit coupling is left out, which can move the gradients at and beside Au. In our tests it moved some heavy elements' by next to nothing, and Bi's in Bi₂Se₃ by over half.", "The line was fitted to shifts from −1.47 to +2.45 mm/s, so one outside that range may be further off."], "values": {"sites": {"Au1": {"isomer_shift_mm_per_s": null, "quadrupole_splitting_mm_per_s": 2.41, "Vzz_1e21_V_per_m2": 22.7, "asymmetry": 0, "Vzz_axis": "along c"}, "Au2": {"isomer_shift_mm_per_s": null, "quadrupole_splitting_mm_per_s": 4.22, "Vzz_1e21_V_per_m2": 38.5, "asymmetry": 0.46, "Vzz_axis": "along c"}}}, "structure": {"cell": {"a": 9.33, "c": 15.075}, "sites": [["La", "4e", 0, 0, 0.3413], ["La", "16i", 0.0984, 0.2938, 0.1744], ["Au", "2a", 0, 0, 0], ["Au", "4c", 0, 0.5, 0], ["As", "8h", 0.1292, 0.7534, 0], ["As", "8h", 0.2602, 0.4024, 0], ["O", "4d", 0, 0.5, 0.25], ["O", "16i", 0.101, 0.8032, 0.2554]], "relaxed_in": "r²SCAN", "starting_structure": "a guess, made by putting other elements into another crystal's structure, and relaxing or resizing it with learned potentials"}, "ground_state": {"method": "r²SCAN", "program": "dft", "energy_above_hull_meV_per_atom": 0, "magnetic_order": "none"}, "notes_on_the_results": {"notes": ["The parameters are for atoms at rest. Velocities are for the γ ray of 77.3 keV. The splitting has the sign of eQVzz, for the ground level's tabulated quadrupole moment Q of +547 mb (Stone, IAEA, INDC(NDS)-0833, 2021). A site's number counts its element's sites in the structure's order.", "At Au1 the isomer shift comes out as +2.58 mm/s.", "At Au2 the isomer shift comes out as +3.07 mm/s.", "By Löwdin's projections in the DFT code, Au1's d orbitals hold 9.58 electrons, and dxy + dx²−y² − (dxz + dyz)/2 − dz² is −0.18, with z along the axis of Vzz; Au2's d orbitals hold 9.57 electrons, and dxy + dx²−y² − (dxz + dyz)/2 − dz² is −0.13, with z along the axis of Vzz. These counts move charge from anions to cations, so they compare only between sites with like neighbours, and to about 0.03 electron. A positive imbalance makes Vzz more positive, but uneven p orbitals, which aren't counted, often outweigh it.", "The isomer shift is against a source in Pt, from the density at the nucleus by a straight line that is fitted to the measured shifts of 12 sites. It misses those by nearly a fifth of their range, so the shift isn't given as a value."]}, "run_times": {"this_property": ["r²SCAN single point with electric field gradients (31 atoms, 200 k-points): 2.9 min on 4 vCPUs (Intel Xeon).", "r²SCAN single point with electric field gradients on a coarser k-mesh as a check (31 atoms, 5×5×5 k-mesh): 2.4 min on 4 vCPUs (Intel Xeon).", "r²SCAN single point (31 atoms, 144 k-points): 28 s on 16 vCPUs (AMD EPYC).", "Together these used 28 vCPU-minutes."]}}